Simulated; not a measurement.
{"formula": "HfCo2", "space_group": "Fd-3m", "property": "relaxed structure and ground state", "method": {"name": "vdW-DF2", "program": "VASP 6.6.1", "in_general": "The crystal is relaxed with density functional theory in VASP, a plane-wave PAW code, using vdW-DF2, a nonlocal van der Waals functional, with spin. DFT starts from a learned potential's guess (PET-MAD or PET-OMat) where that lies near the starting structure, and from the starting structure too where the guess goes far. A few collinear magnetic orders are tried wherever a moment survives, and the relaxation keeps the starting symmetry unless such an order lowers it. All this is at 0 K, for perfectly ordered crystals, without zero-point energy, spin–orbit coupling or a Hubbard U. VASP gives the energies, forces and stresses, and our own optimiser moves the atoms and the cell, with the stress corrected for the finite cutoff.", "caveats": ["This functional's exchange is a GGA's, which makes a magnetic insulator's gap far too narrow, or closes it. In our test rev-vdW-DF2 gave NiCl₂ 1.0 eV, where HSE06 gave 4.2."]}, "notes": ["This functional's exchange is a GGA's, which makes a magnetic insulator's gap far too narrow, or closes it. In our test rev-vdW-DF2 gave NiCl₂ 1.0 eV, where HSE06 gave 4.2."], "caution": "Some of these results are doubtful; see the notes after them.", "values": {"volume_Å3_per_atom": 14.38, "density_g_per_cm3": 11.41, "formation_energy_eV_per_atom": -0.349, "band_gap_eV": 0.0, "magnetic_order": "ferromagnetic", "net_spin_moment_μB_per_formula_unit": 1.2, "largest_atomic_spin_moment_μB": 0.72}, "structure": {"origin_choice": 2, "cell": {"a": 7.014}, "sites": [["Hf", "8a", 0.125, 0.125, 0.125], ["Co", "16d", 0.5, 0.5, 0.5]], "relaxed_in": "vdW-DF2", "starting_structure": "a measured one from the Crystallography Open Database", "before_relaxation": {"space_group": "Fd-3m", "origin_choice": 2, "cell": {"a": 6.898}, "sites": [["Hf", "8a", 0.125, 0.125, 0.125], ["Co", "16d", 0.5, 0.5, 0.5]]}}, "measured": ["Measured at an unlisted temperature: a = 6.898 Å (Buschow et al., Journal of the Less-Common Metals 59, 61, 1978; COD 1524140). The relaxed volume is 5.1% larger."], "notes_on_the_results": {"notes": ["Relaxed HfCo₂: space group Fd-3m, 6 atoms in the primitive cell, 14.38 Å³ per atom, 11.41 g/cm³", "Neighbours: Hf has 12 Co at 2.91 Å and 4 Hf at 3.04 Å. Co has 6 Co at 2.48 Å and 6 Hf at 2.91 Å [icosahedron].", "Formation energy: −0.349 eV per atom, from hcp Hf (space group P6_3/mmc) and ferromagnetic hcp Co (space group P6_3/mmc).", "Magnetism: ferromagnetic, with a net moment of 1.20 μB per formula unit (μ₀M = 0.325 T). The moments within atomic spheres, whose radii are about 0.4 of each atom's shortest bond and so grow with it, are Hf −0.12, Co 0.72 μB. DFT often gives a metal weak moments that the real one lacks, so these may not be real.", "This is the lowest state found from six collinear starts. On the structure relaxed from parallel spins, rougher runs with fewer k-points give the states these energies in meV per Co: parallel, 0; no moments, +5.6. With each relaxed and with the full k-points, the best other state lies 6.6 meV per Co higher.", "Band gap (vdW-DF2): none, so it is a metal. The density of states at the Fermi level, averaged over about 0.1 eV, is 1.50 per eV per atom. Its spin polarisation is 47%, in favour of the minority spin."]}, "run_times": {"this_calculation": ["VASP, vdW-DF2 single point, 11 runs: from 52 s (6 atoms, 7×7×7 k-mesh, light settings) to 13 min (12 atoms, 256 k-points, spin-polarised, light settings) on 16 vCPUs (AMD EPYC), summing to 41 min.", "The learned potential PET-OMat, finite-difference Hessian to precondition DFT's relaxation, 2 runs (6 atoms): 7 to 9 s each on 4 vCPUs (AMD EPYC).", "VASP, vdW-DF2 relaxation, 2 runs (6 atoms, 6×6×6 k-mesh): 2.1 min (3 steps) and 24 min (spin-polarised, 7 steps) on 16 vCPUs (AMD EPYC).", "VASP, vdW-DF2 single point with band energies (6 atoms, 8×8×8 k-mesh, bands at 68 k-points, spin-polarised): 2.7 min on 16 vCPUs (AMD EPYC).", "Together these used 19 vCPU-hours."]}}